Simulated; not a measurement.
{"formula": "W3MoS8", "space_group": "P-6m2", "property": "Seebeck coefficient against doping and temperature", "of": {"carriers": "electrons"}, "method": {"name": "Boltzmann equation at a constant relaxation time, on r²SCAN's bands with spin–orbit coupling and without rVV10", "program": "The DFT code and BoltzTraP2 26.3.1", "known_error": "In our tests on 18 doped crystals with gaps under 1 eV in r²SCAN, it missed 76 measured coefficients by 24 μV/K in the median, and nine in ten by under 100. Our checks add no k-points between the lines that a note describes, so a value can occasionally be off by several times what they show, above all where many bands cross near an edge, as in a supercell."}, "notes": ["Each mass is that of one parabolic band with as many electrons and the same conductivity or Seebeck coefficient. Those are of the electrons alone, and count the undoped crystal's own among them.", "While one sign of carrier conducts, the coefficient depends on how the relaxation time changes with energy, and not on its length. The second set of values has scattering in proportion to the density of states, which in doped crystals missed measurements by more, nearly always falling short, and sometimes had the wrong sign.", "Doping only moves the Fermi level in the static crystal's bands, which is crude at 10²¹ per cm³. Phonon drag and polarons are left out, and whether the crystal can be so doped or so heated isn't calculated."], "caution": "Some of these results are doubtful; see the notes after them.", "structure": {"cell": {"a": 3.171, "c": 24.954}, "sites": [["W", "1a", 0, 0, 0], ["W", "2h", "1/3", "2/3", 0.2503], ["Mo", "1b", 0, 0, 0.5], ["S", "2g", 0, 0, 0.1877], ["S", "2g", 0, 0, 0.3129], ["S", "2h", "1/3", "2/3", 0.0626], ["S", "2h", "1/3", "2/3", 0.4376]], "relaxed_in": "r²SCAN+rVV10", "starting_structure": "an ordered model of a disordered alloy, made by putting other elements into a structure from the Materials Project or the Crystallography Open Database and relaxing it with the learned potential PET-OMat"}, "values": {"net_doping_per_cm3": [1e+18, 1e+19, 1e+20, 1e+21], "seebeck_coefficient_microvolt_per_K": {"300 K": [-503, -307, -139, -55], "600 K": [-628, -431, -247, -107], "900 K": [-548, -504, -313, -147]}, "seebeck_coefficient_with_scattering_by_density_of_states_microvolt_per_K": {"300 K": [-467, -269, -70, -31], "600 K": [-540, -342, -151, -42], "900 K": [-260, -400, -213, -65]}, "seebeck_coefficient_by_axis_microvolt_per_K": {"a": {"300 K": [-501, -304, -135, -56], "600 K": [-625, -428, -245, -106], "900 K": [-556, -501, -311, -145]}, "c": {"300 K": [-794, -587, -308, -24], "600 K": [-718, -519, -307, -122], "900 K": [-398, -551, -357, null]}}, "conductivity_over_relaxation_time_1e18_per_ohm_m_s": {"300 K": [0.039, 0.39, 3.6, 28], "600 K": [0.033, 0.33, 3.2, 26], "900 K": [0.035, 0.28, 2.8, 24]}, "conductivity_over_relaxation_time_by_axis_1e18_per_ohm_m_s": {"a": {"300 K": [0.058, 0.57, 5.3, 40], "600 K": [0.048, 0.48, 4.6, 37], "900 K": [0.05, 0.41, 4.0, 33]}, "c": {"300 K": [0.00092, 0.01, 0.25, 3.6], "600 K": [0.0032, 0.033, 0.38, 3.9], "900 K": [0.0054, 0.038, 0.39, null]}}, "undoped_seebeck_coefficient_microvolt_per_K": {"600 K": -67, "900 K": -17}, "undoped_seebeck_coefficient_with_scattering_by_density_of_states_microvolt_per_K": {"600 K": 348, "900 K": 329}, "undoped_seebeck_coefficient_by_axis_microvolt_per_K": {"a": {"600 K": -109, "900 K": -46}, "c": {"600 K": 474, "900 K": 302}}, "undoped_conductivity_over_relaxation_time_1e18_per_ohm_m_s": {"600 K": 0.00056, "900 K": 0.021}, "undoped_conductivity_over_relaxation_time_by_axis_1e18_per_ohm_m_s": {"a": {"600 K": 0.00078, "900 K": 0.029}, "c": {"600 K": 0.00012, "900 K": 0.0052}}, "undoped_carriers_of_each_sign_per_cm3": {"600 K": 8600000000000000.0, "900 K": 3.5e+17}, "fermi_level_above_the_conduction_band_bottom_eV": {"300 K": [-0.09, -0.03, 0.05, 0.21], "600 K": [-0.25, -0.13, 0.01, 0.19], "900 K": [-0.42, -0.25, -0.07, 0.16]}, "conductivity_mass_in_electron_masses": {"300 K": [0.72, 0.73, 0.78, 1.0], "600 K": [0.84, 0.85, 0.88, 1.1], "900 K": [0.99, 0.99, 1.0, 1.2]}, "seebeck_mass_in_electron_masses": {"300 K": [1.1, 1.1, 1.2, 1.9], "600 K": [1.4, 1.4, 1.5, 1.9], "900 K": [1.7, 1.7, 1.7, 2.0]}, "highest_power_factor_over_relaxation_time_1e10_W_per_m_K2_s": {"300 K": 11, "600 K": 30, "900 K": 51}, "doping_at_that_power_factor_per_cm3": {"300 K": 4e+20, "600 K": 7e+20, "900 K": 1e+21}, "seebeck_coefficient_at_that_power_factor_microvolt_per_K": {"300 K": -92, "600 K": -127, "900 K": -147}, "with_a_coefficient_of_at_least_100_microvolt_per_K": {"highest_power_factor_over_relaxation_time_1e10_W_per_m_K2_s": {"300 K": 11}, "doping_at_that_power_factor_per_cm3": {"300 K": 3e+20}, "seebeck_coefficient_at_that_power_factor_microvolt_per_K": {"300 K": -100}}, "gap_of_these_bands_eV": 0.93}, "ground_state": {"method": "r²SCAN+rVV10", "program": "dft", "energy_above_hull_meV_per_atom": 0, "magnetic_order": "none"}, "notes_on_the_results": {"notes": ["The undoped crystal's own electrons and holes change the coefficient by 10 μV/K or more up to 10¹⁸ per cm³ at 900 K, and the second set's often at heavier doping and lower temperature too. Those values hang on the gap, and on giving electrons and holes the same relaxation time. r²SCAN usually makes a gap too narrow. HSE06 gives these bands a gap of 1.29 eV.", "The bands have a gap of 0.93 eV, against a gap of 0.95 eV without spin–orbit coupling.", "The sums count the calculated bands' states within 1.2 eV of the band edges, with BoltzTraP2's limit on the Fermi function's argument (fd._FD_XMAX) set to 60. For the second set, our script finds the mean squared velocity at each energy in bins of 0.005 meV, on up to eight randomly shifted k-meshes.", "BoltzTraP2 interpolated the bands from 216 k-points that symmetry leaves distinct, and misses further points near the edges by about 1 meV. The crystal's lattice planes lie up to 25.0 Å apart, so each k-point near a band edge was put on a line of 16 across the zone, at right angles to those planes. As a check, the sums were repeated with lines of half as many, and with a Fourier series that is smoother from one line to the next, each time with other random shifts. That changes the given tables of Seebeck coefficients and conductivities by 5% or less, with a coefficient's size taken as at least 86 μV/K and at most 500. Any that it changes by over 5%, or doesn't give, is null, as is an axis's coefficient wherever its conductivity is. So is any mass or power factor that rests on one, or itself changes by over 10%, or whose best doping isn't settled.", "The undoped values hang on the gap, and the coefficient above all on the assumption that electrons and holes have the same relaxation time. At 600 and 900 K the two sets disagree even in its sign, so the bands alone don't settle it. At 600 K they hold only for a perfect crystal, since a real one's defects can outnumber so few carriers. At 300 K so few carriers cross the gap that they aren't given.", "The values without an axis are for grains of all orientations side by side. It can conduct under 5% as well along c as it does at best, so the coefficient there is of little use, and a few carriers of the other sign can set it.", "The highest power factor is sought among the dopings of 10¹⁷ to 10²¹ per cm³ that give the coefficient the carriers' own sign, and leave the Fermi level within 0.5 eV of the gap. At 900 K it is still rising at one of those limits. At 300 K its coefficient is under 100 μV/K in size, so the carriers' own conduction of heat would leave a poor thermoelectric.", "The remaining notes are on the crystal's structure and ground state.", "At its size, the gap in r²SCAN+rVV10 is typically 20 to 40% too narrow, by our tests, and can be under half the real one."]}, "run_times": {"this_property": ["r²SCAN single point, 2 runs (12 atoms): 8 s (49 k-points) and 18 s (288 k-points) on 4 vCPUs (AMD EPYC).", "r²SCAN single point with band energies (12 atoms, 200 k-points, bands at 91 k-points): 10 s on 16 vCPUs (AMD EPYC).", "r²SCAN single point with band energies (12 atoms, 200 k-points, bands at 13 k-points): 16 s on 4 vCPUs (AMD EPYC).", "r²SCAN+SOC single point with band energies, 3 runs (12 atoms, 162 k-points): from 26 s (bands at 51 k-points) to 75 s (bands at 169 k-points) on 16 vCPUs, summing to 2.5 min.", "BoltzTraP2, band interpolation and Boltzmann transport, 3 runs (12 atoms, 22 bands): from 33 s (120 irreducible k-points) to 87 s (216 irreducible k-points) on 4 vCPUs (Intel Xeon), summing to 3.2 min.", "Together these used 58 vCPU-minutes."]}}